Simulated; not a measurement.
{"formula": "Sr2Rh4ZnGe3", "space_group": "P-4m2", "property": "plasma frequency and Fermi velocity", "method": {"name": "r²SCAN", "program": "The DFT code and BoltzTraP2 26.3.1", "known_error": "In our tests on 28 metals, its plasma frequencies missed the measured ones by 13% in the median and were mostly too high, most of all in the magnets Fe and FeSn, at 1.7 and 2.6 times the measured."}, "notes": ["BoltzTraP2 interpolated the bands from 126 irreducible k-points. The sums over the Fermi surface are at 300 K, without spin–orbit coupling. The plasma frequency is Drude's, unscreened. All electrons are taken to have one mean free path λ, which isn't calculated. Correlations that make electrons heavier are left out."], "structure": {"cell": {"a": 4.269, "c": 10.209}, "sites": [["Sr", "2g", 0, 0.5, 0.2512], ["Rh", "1a", 0, 0, 0], ["Rh", "1b", 0.5, 0.5, 0], ["Rh", "2g", 0, 0.5, 0.6287], ["Zn", "1c", 0.5, 0.5, 0.5], ["Ge", "1d", 0, 0, 0.5], ["Ge", "2g", 0, 0.5, 0.8757]], "relaxed_in": "r²SCAN", "starting_structure": "a calculated one from the Alexandria database"}, "values": {"plasma_frequency_eV": 3.88, "rms_fermi_velocity_1e5_m_per_s": 5.22, "resistivity_times_mean_free_path_1e-16_ohm_m2": 17.4, "lowest_plasma_frequency_eV": 3.05, "highest_plasma_frequency_eV": 4.23, "resistivity_times_mean_free_path_along_best_axis_1e-16_ohm_m2": 14.5, "resistivity_times_mean_free_path_along_worst_axis_1e-16_ohm_m2": 28.6}, "ground_state": {"method": "r²SCAN", "program": "dft", "energy_above_hull_meV_per_atom": 10, "magnetic_order": "none"}, "notes_on_the_results": {"notes": ["The plasma frequency is 4.23 eV in the ab plane and 3.05 along c, with a root mean square of 3.88. On their own k-mesh, these sums have 0.39 states per eV and atom at the Fermi level.", "The resistivity times λ is 14.5 × 10⁻¹⁶ Ω m² in the ab plane and 28.6 along c, with a harmonic mean of 17.4."]}, "run_times": {"this_property": ["r²SCAN single point with band energies (10 atoms, 256 k-points, bands at 50 k-points): 27 s on 4 vCPUs (AMD EPYC).", "r²SCAN single point with band energies, 2 runs (10 atoms, 256 k-points): 15 s (bands at 126 k-points) and 27 s (bands at 320 k-points) on 16 vCPUs (AMD EPYC).", "BoltzTraP2, band interpolation and Boltzmann transport, 2 runs (10 atoms, 8 bands): 4 s (50 irreducible k-points) and 4 s (126 irreducible k-points) on 4 vCPUs (AMD EPYC).", "Together these used 14 vCPU-minutes."]}}